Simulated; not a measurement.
{"formula": "PtAu2Sb6", "space_group": "P-31m", "property": "Bader charges", "method": {"name": "r²SCAN+rVV10, with Bader's analysis of the density", "program": "our DFT code", "known_error": "In our tests on over 100 crystals, our DFT code's and VASP's mean charges of an element differed by 0.01 e in the median, and by about 0.3 e at most, in perchlorates, where our DFT code's match a calculation with all the electrons."}, "notes": ["A Bader charge is not an oxidation state: in a salt it's usually smaller, and in an alloy it also counts how the atoms share the space.", "Our own script averages the atoms' charges, and gives any maximum of the density on a bond between two like atoms of a non-metal or metalloid to those atoms.", "Electrons between the atoms, as in an electride, count as an atom's unless the density has a maximum there.", "The values leave out spin–orbit coupling."], "structure": {"cell": {"a": 6.958, "c": 5.456}, "sites": [["Pt", "1a", 0, 0, 0], ["Au", "2d", "1/3", "2/3", 0.5], ["Sb", "6k", 0.3568, 0, 0.2047]], "relaxed_in": "r²SCAN+rVV10", "starting_structure": "a calculated one from the Alexandria database"}, "values": {"mean_charges_e": {"Pt": -0.83, "Au": -0.67, "Sb": 0.36}, "mean_basin_volumes_Å3": {"Pt": 25.7, "Au": 23.5, "Sb": 26.0}}, "ground_state": {"method": "r²SCAN+rVV10", "program": "our DFT code", "energy_above_hull_meV_per_atom": 112, "magnetic_order": "none"}, "run_times": {"this_property": ["Our DFT code, r²SCAN+rVV10 single point with Bader charges (9 atoms, 441 k-points): 36 s on 4 vCPUs (AMD EPYC)."]}}